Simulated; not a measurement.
{"material": "amorphous La₀.₈Ti₀.₂O₁.₆ on 4H-SiC", "family": "amorphous insulators on GaN and silicon carbide", "design": {"channel": "4H-SiC", "host": "La", "guest": "Ti", "share": 0.2, "nitrogen": 0}, "what": "one periodic stack of amorphous La₀.₈Ti₀.₂O₁.₆ and 4H-SiC(0001), with two interfaces", "formula": "La28Ti7C120H24O68Si120", "method": "Quenched from the melt with the learned potential PET-MAD, and partly relaxed in r²SCAN with the channel's inner planes held. The barriers use this stack's line-up, HSE06 edges for the channel, and dielectric-dependent PBE0 edges for the vibrating glass. The channel is two mirrored halves, whose backs are capped with hydrogen and face each other across a gap.", "check_against_measurements": {"summary": "Barriers for holes were compared with 18 photoemission values from three groups, mostly of simple oxides on GaN. A change of insulator within one group's values was 0.63 eV off, against 1.03 eV for predicting no change, but among the metal oxides alone it was hardly better than predicting no change. Barriers for electrons failed the same check (1.6 eV off, no better than no change), and oxynitrides, the interface's own dipole and the other properties are unchecked.", "properties": {"barrier for holes": {"bar": "missed, with an error in a change of 0.63 eV, where 0.5 was allowed and predicting no change gives 1.03", "least_change_taken_as_resolved": "0.65 eV"}}, "failed": {"barrier for electrons": "an error in a change of 1.63 eV, against a bar of 0.50 and 1.60 for predicting no change"}}, "known_limit": "Against 12 measured cases on GaN and SiC, ten of this method's conduction edges were within about 0.8 eV, as often high as low. MgO's was about 3 eV too low, and that of an oxide of Al and Ti 1.5 eV too high. So a change in the barrier for electrons between insulators was no better than predicting none.", "caveats": ["By our own rule, a cell is partly crystallised if its cations' strongest Bragg peak is over half a perfect crystal's. Glassy ones have 0.15 to 0.4 of it, and some lie between.", "The hybrid's gaps of these glasses can miss those of real films by about 2 eV either way. Silica's is 9.9 eV against a measured 8.9 (Afanas'ev and Stesmans, 2000), and MgO's barriers on GaN are 2.3 eV for holes and 0.1 for electrons, against a measured 1.2 and 2.8 (Supardan and colleagues, 2019)."], "quench_ps": 13.8, "partly_crystallised": false, "strongest_bragg_peak_of_the_cations": 0.354, "barriers_ev": {"electrons": 0.461, "holes": 1.856}, "r2scan_gap_at_one_k_point_ev": 1.838, "largest_force_left_ev_angstrom": 0.238, "structure_from_learned_potential": {"lattice_angstrom": [[9.228, 5.328, 0.0], [-9.228, 5.328, 0.0], [0.0, 0.0, 46.3]], "sites_fractional": [["Si", 0.9983, 0.5001, 0.5936], ["Si", 0.1642, 0.8351, 0.5932], ["Si", 0.999, 0.9993, 0.5872], ["Si", 0.1694, 0.3368, 0.5918], ["Si", 0.3345, 0.6698, 0.5938], ["Si", 0.3345, 0.1671, 0.5926], ["Si", 0.5014, 0.5072, 0.5917], ["Si", 0.6714, 0.8357, 0.5915], ["Si", 0.5043, 0.0012, 0.593], ["Si", 0.6645, 0.3334, 0.5926], ["Si", 0.8292, 0.6668, 0.591], ["Si", 0.8396, 0.1678, 0.5926], ["C", 0.1659, 0.6681, 0.5798], ["C", 0.3345, 0.0002, 0.5793], ["C", 0.1687, 0.1687, 0.5782], ["C", 0.333, 0.5034, 0.5784], ["C", 0.5016, 0.834, 0.5789], ["C", 0.4989, 0.3354, 0.5788], ["C", 0.6668, 0.6691, 0.577], ["C", 0.8344, 0.0023, 0.577], ["C", 0.6704, 0.1682, 0.5791], ["C", 0.8326, 0.4998, 0.5788], ["C", 0.9993, 0.8323, 0.5775], ["C", 0.0023, 0.3361, 0.5787], ["Si", 0.1666, 0.6668, 0.5384], ["Si", 0.3338, 0.9999, 0.5382], ["Si", 0.1672, 0.1671, 0.5372], ["Si", 0.3331, 0.501, 0.5377], ["Si", 0.4997, 0.8331, 0.538], ["Si", 0.4998, 0.3336, 0.5379], ["Si", 0.6663, 0.6668, 0.5371], ["Si", 0.8331, 0.0004, 0.5367], ["Si", 0.6673, 0.1669, 0.5381], ["Si", 0.8331, 0.4995, 0.5379], ["Si", 1.0, 0.8329, 0.537], ["Si", 0.0002, 0.3343, 0.5379], ["C", 0.1667, 0.5, 0.524], ["C", 0.3333, 0.8333, 0.524], ["C", 0.1667, 1.0, 0.524], ["C", 0.3333, 0.3333, 0.524], ["C", 0.5, 0.6667, 0.524], ["C", 0.5, 0.1667, 0.524], ["C", 0.6667, 0.5, 0.524], ["C", 0.8333, 0.8333, 0.524], ["C", 0.6667, 1.0, 0.524], ["C", 0.8333, 0.3333, 0.524], ["C", 0.0, 0.6667, 0.524], ["C", 0.0, 0.1667, 0.524], ["Si", 0.1667, 0.5, 0.4831], ["Si", 0.3333, 0.8333, 0.4831], ["Si", 0.1667, 1.0, 0.4831], ["Si", 0.3333, 0.3333, 0.4831], ["Si", 0.5, 0.6667, 0.4831], ["Si", 0.5, 0.1667, 0.4831], ["Si", 0.6667, 0.5, 0.4831], ["Si", 0.8333, 0.8333, 0.4831], ["Si", 0.6667, 1.0, 0.4831], ["Si", 0.8333, 0.3333, 0.4831], ["Si", 0.0, 0.6667, 0.4831], ["Si", 0.0, 0.1667, 0.4831], ["C", 0.1667, 0.6667, 0.4695], ["C", 0.3333, 0.0, 0.4695], ["C", 0.1667, 0.1667, 0.4695], ["C", 0.3333, 0.5, 0.4695], ["C", 0.5, 0.8333, 0.4695], ["C", 0.5, 0.3333, 0.4695], ["C", 0.6667, 0.6667, 0.4695], ["C", 0.8333, 0.0, 0.4695], ["C", 0.6667, 0.1667, 0.4695], ["C", 0.8333, 0.5, 0.4695], ["C", 0.0, 0.8333, 0.4695], ["C", 0.0, 0.3333, 0.4695], ["Si", 0.1667, 0.6667, 0.4287], ["Si", 0.3333, 0.0, 0.4287], ["Si", 0.1667, 0.1667, 0.4287], ["Si", 0.3333, 0.5, 0.4287], ["Si", 0.5, 0.8333, 0.4287], ["Si", 0.5, 0.3333, 0.4287], ["Si", 0.6667, 0.6667, 0.4287], ["Si", 0.8333, 0.0, 0.4287], ["Si", 0.6667, 0.1667, 0.4287], ["Si", 0.8333, 0.5, 0.4287], ["Si", 0.0, 0.8333, 0.4287], ["Si", 0.0, 0.3333, 0.4287], ["C", 1.0, 0.5, 0.4153], ["C", 0.1667, 0.8333, 0.4153], ["C", 0.0, 0.0, 0.4153], ["C", 0.1667, 0.3333, 0.4153], ["C", 0.3333, 0.6667, 0.4153], ["C", 0.3333, 0.1667, 0.4153], ["C", 0.5, 0.5, 0.4153], ["C", 0.6667, 0.8333, 0.4153], ["C", 0.5, 1.0, 0.4153], ["C", 0.6667, 0.3333, 0.4153], ["C", 0.8333, 0.6667, 0.4153], ["C", 0.8333, 0.1667, 0.4153], ["Si", 1.0, 0.5, 0.3744], ["Si", 0.1667, 0.8333, 0.3744], ["Si", 0.0, 0.0, 0.3744], ["Si", 0.1667, 0.3333, 0.3744], ["Si", 0.3333, 0.6667, 0.3744], ["Si", 0.3333, 0.1667, 0.3744], ["Si", 0.5, 0.5, 0.3744], ["Si", 0.6667, 0.8333, 0.3744], ["Si", 0.5, 1.0, 0.3744], ["Si", 0.6667, 0.3333, 0.3744], ["Si", 0.8333, 0.6667, 0.3744], ["Si", 0.8333, 0.1667, 0.3744], ["C", 0.1667, 0.6667, 0.3607], ["C", 0.3333, 0.0, 0.3607], ["C", 0.1667, 0.1667, 0.3607], ["C", 0.3333, 0.5, 0.3607], ["C", 0.5, 0.8333, 0.3607], ["C", 0.5, 0.3333, 0.3607], ["C", 0.6667, 0.6667, 0.3607], ["C", 0.8333, 0.0, 0.3607], ["C", 0.6667, 0.1667, 0.3607], ["C", 0.8333, 0.5, 0.3607], ["C", 0.0, 0.8333, 0.3607], ["C", 0.0, 0.3333, 0.3607], ["H", 0.1667, 0.6667, 0.3376], ["H", 0.3333, 0.0, 0.3376], ["H", 0.1667, 0.1667, 0.3376], ["H", 0.3333, 0.5, 0.3376], ["H", 0.5, 0.8333, 0.3376], ["H", 0.5, 0.3333, 0.3376], ["H", 0.6667, 0.6667, 0.3376], ["H", 0.8333, 0.0, 0.3376], ["H", 0.6667, 0.1667, 0.3376], ["H", 0.8333, 0.5, 0.3376], ["H", 0.0, 0.8333, 0.3376], ["H", 0.0, 0.3333, 0.3376], ["Si", 0.0099, 0.5038, 0.0002], ["Si", 0.1599, 0.8294, 0.0011], ["Si", 0.9975, 0.9994, 0.9978], ["Si", 0.1709, 0.3368, 0.9982], ["Si", 0.3325, 0.6694, 0.9995], ["Si", 0.3289, 0.1651, 0.0008], ["Si", 0.5036, 0.5109, 0.9999], ["Si", 0.6636, 0.8428, 0.0007], ["Si", 0.487, 0.9973, 0.001], ["Si", 0.6593, 0.3302, 0.9982], ["Si", 0.8323, 0.6692, 0.998], ["Si", 0.8319, 0.1721, 0.9992], ["C", 0.1687, 0.6688, 0.015], ["C", 0.3252, 0.9995, 0.0152], ["C", 0.163, 0.1673, 0.0128], ["C", 0.3338, 0.5029, 0.0133], ["C", 0.4953, 0.8349, 0.0144], ["C", 0.4984, 0.3376, 0.0128], ["C", 0.6693, 0.6742, 0.0134], ["C", 0.8344, 0.0057, 0.0131], ["C", 0.6613, 0.1659, 0.013], ["C", 0.8332, 0.4994, 0.0112], ["C", 0.995, 0.8335, 0.0135], ["C", 0.0024, 0.3342, 0.0133], ["Si", 0.1673, 0.6668, 0.0548], ["Si", 0.3318, 0.0001, 0.055], ["Si", 0.1661, 0.1666, 0.0538], ["Si", 0.3331, 0.5003, 0.054], ["Si", 0.4989, 0.8333, 0.0546], ["Si", 0.4993, 0.3336, 0.0539], ["Si", 0.6676, 0.6682, 0.0541], ["Si", 0.8342, 0.0013, 0.0539], ["Si", 0.666, 0.1667, 0.0539], ["Si", 0.8333, 0.4999, 0.0532], ["Si", 0.9985, 0.8334, 0.054], ["Si", 0.0007, 0.3331, 0.054], ["C", 0.1667, 0.5, 0.0679], ["C", 0.3333, 0.8333, 0.0679], ["C", 0.1667, 1.0, 0.0679], ["C", 0.3333, 0.3333, 0.0679], ["C", 0.5, 0.6667, 0.0679], ["C", 0.5, 0.1667, 0.0679], ["C", 0.6667, 0.5, 0.0679], ["C", 0.8333, 0.8333, 0.0679], ["C", 0.6667, 1.0, 0.0679], ["C", 0.8333, 0.3333, 0.0679], ["C", 0.0, 0.6667, 0.0679], ["C", 0.0, 0.1667, 0.0679], ["Si", 0.1667, 0.5, 0.1088], ["Si", 0.3333, 0.8333, 0.1088], ["Si", 0.1667, 1.0, 0.1088], ["Si", 0.3333, 0.3333, 0.1088], ["Si", 0.5, 0.6667, 0.1088], ["Si", 0.5, 0.1667, 0.1088], ["Si", 0.6667, 0.5, 0.1088], ["Si", 0.8333, 0.8333, 0.1088], ["Si", 0.6667, 1.0, 0.1088], ["Si", 0.8333, 0.3333, 0.1088], ["Si", 0.0, 0.6667, 0.1088], ["Si", 0.0, 0.1667, 0.1088], ["C", 0.1667, 0.6667, 0.1224], ["C", 0.3333, 0.0, 0.1224], ["C", 0.1667, 0.1667, 0.1224], ["C", 0.3333, 0.5, 0.1224], ["C", 0.5, 0.8333, 0.1224], ["C", 0.5, 0.3333, 0.1224], ["C", 0.6667, 0.6667, 0.1224], ["C", 0.8333, 0.0, 0.1224], ["C", 0.6667, 0.1667, 0.1224], ["C", 0.8333, 0.5, 0.1224], ["C", 0.0, 0.8333, 0.1224], ["C", 0.0, 0.3333, 0.1224], ["Si", 0.1667, 0.6667, 0.1632], ["Si", 0.3333, 0.0, 0.1632], ["Si", 0.1667, 0.1667, 0.1632], ["Si", 0.3333, 0.5, 0.1632], ["Si", 0.5, 0.8333, 0.1632], ["Si", 0.5, 0.3333, 0.1632], ["Si", 0.6667, 0.6667, 0.1632], ["Si", 0.8333, 0.0, 0.1632], ["Si", 0.6667, 0.1667, 0.1632], ["Si", 0.8333, 0.5, 0.1632], ["Si", 0.0, 0.8333, 0.1632], ["Si", 0.0, 0.3333, 0.1632], ["C", 1.0, 0.5, 0.1766], ["C", 0.1667, 0.8333, 0.1766], ["C", 0.0, 0.0, 0.1766], ["C", 0.1667, 0.3333, 0.1766], ["C", 0.3333, 0.6667, 0.1766], ["C", 0.3333, 0.1667, 0.1766], ["C", 0.5, 0.5, 0.1766], ["C", 0.6667, 0.8333, 0.1766], ["C", 0.5, 1.0, 0.1766], ["C", 0.6667, 0.3333, 0.1766], ["C", 0.8333, 0.6667, 0.1766], ["C", 0.8333, 0.1667, 0.1766], ["Si", 1.0, 0.5, 0.2175], ["Si", 0.1667, 0.8333, 0.2175], ["Si", 0.0, 0.0, 0.2175], ["Si", 0.1667, 0.3333, 0.2175], ["Si", 0.3333, 0.6667, 0.2175], ["Si", 0.3333, 0.1667, 0.2175], ["Si", 0.5, 0.5, 0.2175], ["Si", 0.6667, 0.8333, 0.2175], ["Si", 0.5, 1.0, 0.2175], ["Si", 0.6667, 0.3333, 0.2175], ["Si", 0.8333, 0.6667, 0.2175], ["Si", 0.8333, 0.1667, 0.2175], ["C", 0.1667, 0.6667, 0.2311], ["C", 0.3333, 0.0, 0.2311], ["C", 0.1667, 0.1667, 0.2311], ["C", 0.3333, 0.5, 0.2311], ["C", 0.5, 0.8333, 0.2311], ["C", 0.5, 0.3333, 0.2311], ["C", 0.6667, 0.6667, 0.2311], ["C", 0.8333, 0.0, 0.2311], ["C", 0.6667, 0.1667, 0.2311], ["C", 0.8333, 0.5, 0.2311], ["C", 0.0, 0.8333, 0.2311], ["C", 0.0, 0.3333, 0.2311], ["H", 0.1667, 0.6667, 0.2543], ["H", 0.3333, 0.0, 0.2543], ["H", 0.1667, 0.1667, 0.2543], ["H", 0.3333, 0.5, 0.2543], ["H", 0.5, 0.8333, 0.2543], ["H", 0.5, 0.3333, 0.2543], ["H", 0.6667, 0.6667, 0.2543], ["H", 0.8333, 0.0, 0.2543], ["H", 0.6667, 0.1667, 0.2543], ["H", 0.8333, 0.5, 0.2543], ["H", 0.0, 0.8333, 0.2543], ["H", 0.0, 0.3333, 0.2543], ["O", 0.9281, 0.9646, 0.8381], ["O", 0.6387, 0.7529, 0.7764], ["La", 0.2934, 0.8392, 0.8641], ["La", 0.4926, 0.3808, 0.6617], ["O", 0.1795, 0.718, 0.681], ["La", 0.4708, 0.5544, 0.864], ["O", 0.1868, 0.3406, 0.9628], ["O", 0.9679, 0.1844, 0.8748], ["O", 0.3857, 0.7334, 0.7194], ["O", 0.4785, 0.7757, 0.8414], ["O", 0.8303, 0.474, 0.781], ["Ti", 0.2239, 0.7428, 0.719], ["O", 0.3882, 0.557, 0.7955], ["O", 0.654, 0.3278, 0.6277], ["La", 0.5467, 0.7757, 0.6625], ["O", 0.6469, 0.4966, 0.8415], ["O", 0.8587, 0.1641, 0.6275], ["O", 0.685, 0.8257, 0.7094], ["O", 0.8818, 0.7222, 0.7339], ["O", 0.0391, 0.5096, 0.9656], ["Ti", 0.2185, 0.3858, 0.8032], ["La", 0.8927, 0.729, 0.854], ["O", 0.8303, 0.1868, 0.9641], ["La", 0.1505, 0.1265, 0.8613], ["La", 0.2019, 0.9416, 0.9286], ["O", 0.3096, 0.0329, 0.8359], ["O", 0.8769, 0.7336, 0.8023], ["O", 0.4144, 0.5349, 0.6844], ["La", 0.0093, 0.4195, 0.8652], ["O", 0.0982, 0.8919, 0.8807], ["La", 0.8579, 0.4755, 0.9364], ["O", 0.7069, 0.279, 0.9037], ["O", 0.9756, 0.8896, 0.6828], ["O", 0.3621, 0.5374, 0.9117], ["O", 0.8257, 0.6724, 0.6255], ["La", 0.7428, 0.9818, 0.8623], ["La", 0.5621, 0.9762, 0.7336], ["O", 0.5798, 0.4481, 0.7424], ["O", 0.0446, 0.414, 0.9146], ["O", 0.1783, 0.9778, 0.7775], ["La", 0.0153, 0.3007, 0.7329], ["O", 0.0325, 0.3279, 0.7915], ["La", 0.453, 0.5637, 0.7357], ["La", 0.0652, 0.6965, 0.7877], ["O", 0.4495, 0.9872, 0.967], ["O", 0.2549, 0.2329, 0.8093], ["La", 0.886, 0.9414, 0.7884], ["O", 0.9683, 0.0327, 0.7379], ["La", 0.6088, 0.0686, 0.9321], ["Ti", 0.5159, 0.793, 0.801], ["Ti", 0.6792, 0.3779, 0.8736], ["O", 0.2145, 0.414, 0.8425], ["La", 0.9398, 0.6495, 0.6614], ["La", 0.7468, 0.2385, 0.7972], ["La", 0.9897, 0.1726, 0.9291], ["O", 0.2433, 0.3402, 0.7491], ["La", 0.3395, 0.9719, 0.6622], ["O", 0.9488, 0.4025, 0.6927], ["La", 0.6916, 0.7449, 0.9324], ["O", 0.0804, 0.6576, 0.8366], ["O", 0.3043, 0.1511, 0.6842], ["O", 0.655, 0.8634, 0.9662], ["O", 0.7575, 0.2966, 0.8465], ["O", 0.9988, 0.9981, 0.9626], ["O", 0.2086, 0.6972, 0.9092], ["O", 0.7624, 0.2066, 0.7448], ["O", 0.5114, 0.0022, 0.6282], ["O", 0.41, 0.0003, 0.9007], ["La", 0.3987, 0.3385, 0.9354], ["O", 0.0943, 0.2459, 0.6891], ["O", 0.7507, 0.9752, 0.9122], ["O", 0.5101, 0.2127, 0.788], ["O", 0.5231, 0.3898, 0.8915], ["O", 0.4072, 0.8409, 0.781], ["O", 0.3312, 0.6661, 0.9643], ["O", 0.3081, 0.9381, 0.7239], ["O", 0.1724, 0.33, 0.6271], ["O", 0.1424, 0.8087, 0.9671], ["O", 0.826, 0.6654, 0.9624], ["O", 0.6431, 0.3209, 0.9628], ["La", 0.7534, 0.2377, 0.661], ["La", 0.2315, 0.1266, 0.7307], ["O", 0.6933, 0.9851, 0.8066], ["O", 0.3364, 0.6725, 0.6293], ["O", 0.692, 0.8482, 0.626], ["La", 0.1712, 0.4802, 0.6636], ["La", 0.7994, 0.4631, 0.7287], ["La", 0.085, 0.1033, 0.6525], ["O", 0.0869, 0.5989, 0.742], ["O", 0.9934, 0.4953, 0.6292], ["O", 0.1492, 0.84, 0.6283], ["O", 0.5699, 0.0219, 0.6859], ["La", 0.6435, 0.5223, 0.7915], ["O", 0.8486, 0.5364, 0.8854], ["O", 0.1968, 0.1627, 0.911], ["O", 0.5056, 0.5274, 0.6262], ["Ti", 0.2225, 0.5675, 0.9317], ["Ti", 0.3251, 0.1076, 0.801], ["Ti", 0.8698, 0.863, 0.7155], ["O", 0.5185, 0.5322, 0.9649], ["O", 0.6946, 0.7444, 0.8779], ["O", 0.7158, 0.4451, 0.6818], ["O", 0.3242, 0.1623, 0.628]]}, "structure_after_r2scan": {"lattice_angstrom": [[9.228, 5.328, 0.0], [-9.228, 5.328, 0.0], [0.0, 0.0, 46.3]], "sites_fractional": [["Si", 0.9989, 0.5006, 0.5938], ["Si", 0.1657, 0.8358, 0.5935], ["Si", 0.9985, 0.9984, 0.5824], ["Si", 0.1693, 0.3384, 0.5922], ["Si", 0.3355, 0.6706, 0.5944], ["Si", 0.3361, 0.1664, 0.5928], ["Si", 0.5016, 0.507, 0.5921], ["Si", 0.67, 0.8343, 0.5915], ["Si", 0.5049, 0.0024, 0.5928], ["Si", 0.6659, 0.3338, 0.5922], ["Si", 0.8277, 0.6654, 0.5909], ["Si", 0.8417, 0.1686, 0.5922], ["C", 0.1668, 0.6688, 0.5803], ["C", 0.3347, 0.0003, 0.5792], ["C", 0.1679, 0.1678, 0.5789], ["C", 0.3335, 0.5035, 0.5787], ["C", 0.5016, 0.8344, 0.5791], ["C", 0.499, 0.3353, 0.579], ["C", 0.6664, 0.6686, 0.577], ["C", 0.8339, 0.0014, 0.5768], ["C", 0.6717, 0.1684, 0.579], ["C", 0.8336, 0.5004, 0.5787], ["C", 0.9995, 0.832, 0.5777], ["C", 0.0032, 0.337, 0.5786], ["Si", 0.1672, 0.667, 0.5387], ["Si", 0.3342, 0.9998, 0.5382], ["Si", 0.1676, 0.1676, 0.5367], ["Si", 0.3331, 0.5015, 0.538], ["Si", 0.4994, 0.8326, 0.5382], ["Si", 0.5, 0.3335, 0.5381], ["Si", 0.6657, 0.6662, 0.5372], ["Si", 0.8322, 0.0, 0.5362], ["Si", 0.6678, 0.1672, 0.5381], ["Si", 0.8331, 0.4994, 0.538], ["Si", 0.9999, 0.832, 0.5365], ["Si", 0.0005, 0.3351, 0.5379], ["C", 0.1667, 0.5, 0.524], ["C", 0.3333, 0.8333, 0.524], ["C", 0.1667, 1.0, 0.524], ["C", 0.3333, 0.3333, 0.524], ["C", 0.5, 0.6667, 0.524], ["C", 0.5, 0.1667, 0.524], ["C", 0.6667, 0.5, 0.524], ["C", 0.8333, 0.8333, 0.524], ["C", 0.6667, 1.0, 0.524], ["C", 0.8333, 0.3333, 0.524], ["C", 0.0, 0.6667, 0.524], ["C", 0.0, 0.1667, 0.524], ["Si", 0.1667, 0.5, 0.4831], ["Si", 0.3333, 0.8333, 0.4831], ["Si", 0.1667, 1.0, 0.4831], ["Si", 0.3333, 0.3333, 0.4831], ["Si", 0.5, 0.6667, 0.4831], ["Si", 0.5, 0.1667, 0.4831], ["Si", 0.6667, 0.5, 0.4831], ["Si", 0.8333, 0.8333, 0.4831], ["Si", 0.6667, 1.0, 0.4831], ["Si", 0.8333, 0.3333, 0.4831], ["Si", 0.0, 0.6667, 0.4831], ["Si", 0.0, 0.1667, 0.4831], ["C", 0.1667, 0.6667, 0.4695], ["C", 0.3333, 0.0, 0.4695], ["C", 0.1667, 0.1667, 0.4695], ["C", 0.3333, 0.5, 0.4695], ["C", 0.5, 0.8333, 0.4695], ["C", 0.5, 0.3333, 0.4695], ["C", 0.6667, 0.6667, 0.4695], ["C", 0.8333, 0.0, 0.4695], ["C", 0.6667, 0.1667, 0.4695], ["C", 0.8333, 0.5, 0.4695], ["C", 0.0, 0.8333, 0.4695], ["C", 0.0, 0.3333, 0.4695], ["Si", 0.1667, 0.6667, 0.4287], ["Si", 0.3333, 0.0, 0.4287], ["Si", 0.1667, 0.1667, 0.4287], ["Si", 0.3333, 0.5, 0.4287], ["Si", 0.5, 0.8333, 0.4287], ["Si", 0.5, 0.3333, 0.4287], ["Si", 0.6667, 0.6667, 0.4287], ["Si", 0.8333, 0.0, 0.4287], ["Si", 0.6667, 0.1667, 0.4287], ["Si", 0.8333, 0.5, 0.4287], ["Si", 0.0, 0.8333, 0.4287], ["Si", 0.0, 0.3333, 0.4287], ["C", 1.0, 0.5, 0.4153], ["C", 0.1667, 0.8333, 0.4153], ["C", 0.0, 0.0, 0.4153], ["C", 0.1667, 0.3333, 0.4153], ["C", 0.3333, 0.6667, 0.4153], ["C", 0.3333, 0.1667, 0.4153], ["C", 0.5, 0.5, 0.4153], ["C", 0.6667, 0.8333, 0.4153], ["C", 0.5, 1.0, 0.4153], ["C", 0.6667, 0.3333, 0.4153], ["C", 0.8333, 0.6667, 0.4153], ["C", 0.8333, 0.1667, 0.4153], ["Si", 1.0, 0.5, 0.3744], ["Si", 0.1667, 0.8333, 0.3744], ["Si", 0.0, 0.0, 0.3744], ["Si", 0.1667, 0.3333, 0.3744], ["Si", 0.3333, 0.6667, 0.3744], ["Si", 0.3333, 0.1667, 0.3744], ["Si", 0.5, 0.5, 0.3744], ["Si", 0.6667, 0.8333, 0.3744], ["Si", 0.5, 1.0, 0.3744], ["Si", 0.6667, 0.3333, 0.3744], ["Si", 0.8333, 0.6667, 0.3744], ["Si", 0.8333, 0.1667, 0.3744], ["C", 0.1667, 0.6667, 0.3607], ["C", 0.3333, 0.0, 0.3607], ["C", 0.1667, 0.1667, 0.3607], ["C", 0.3333, 0.5, 0.3607], ["C", 0.5, 0.8333, 0.3607], ["C", 0.5, 0.3333, 0.3607], ["C", 0.6667, 0.6667, 0.3607], ["C", 0.8333, 0.0, 0.3607], ["C", 0.6667, 0.1667, 0.3607], ["C", 0.8333, 0.5, 0.3607], ["C", 0.0, 0.8333, 0.3607], ["C", 0.0, 0.3333, 0.3607], ["H", 0.1667, 0.6667, 0.3376], ["H", 0.3333, 0.0, 0.3376], ["H", 0.1667, 0.1667, 0.3376], ["H", 0.3333, 0.5, 0.3376], ["H", 0.5, 0.8333, 0.3376], ["H", 0.5, 0.3333, 0.3376], ["H", 0.6667, 0.6667, 0.3376], ["H", 0.8333, 0.0, 0.3376], ["H", 0.6667, 0.1667, 0.3376], ["H", 0.8333, 0.5, 0.3376], ["H", 0.0, 0.8333, 0.3376], ["H", 0.0, 0.3333, 0.3376], ["Si", 0.0104, 0.5015, 0.0003], ["Si", 0.1587, 0.8277, 0.0014], ["Si", 0.9911, 0.9899, 0.9989], ["Si", 0.1726, 0.3359, 0.9981], ["Si", 0.3322, 0.6664, 0.9986], ["Si", 0.3297, 0.1641, 0.0086], ["Si", 0.5036, 0.5088, 0.9992], ["Si", 0.6635, 0.8386, 0.0003], ["Si", 0.4904, 0.9977, 0.0], ["Si", 0.6622, 0.3282, 0.9983], ["Si", 0.8347, 0.6621, 0.9983], ["Si", 0.8356, 0.1702, 0.9988], ["C", 0.1695, 0.668, 0.0146], ["C", 0.3275, 0.9971, 0.0151], ["C", 0.1615, 0.1631, 0.0125], ["C", 0.3348, 0.5013, 0.013], ["C", 0.4953, 0.8333, 0.0135], ["C", 0.4985, 0.3349, 0.0127], ["C", 0.6702, 0.6707, 0.0128], ["C", 0.8324, 0.0024, 0.0133], ["C", 0.6635, 0.1641, 0.0125], ["C", 0.8334, 0.4949, 0.012], ["C", 0.9946, 0.829, 0.0142], ["C", 0.0042, 0.3323, 0.0132], ["Si", 0.1672, 0.6665, 0.0545], ["Si", 0.3322, 0.9986, 0.0557], ["Si", 0.1645, 0.1657, 0.0548], ["Si", 0.3334, 0.501, 0.0538], ["Si", 0.499, 0.8331, 0.0541], ["Si", 0.5004, 0.3344, 0.0549], ["Si", 0.6677, 0.6681, 0.0537], ["Si", 0.8329, 0.0002, 0.0539], ["Si", 0.6669, 0.1661, 0.0536], ["Si", 0.8338, 0.4988, 0.0534], ["Si", 0.9977, 0.8317, 0.0543], ["Si", 0.0011, 0.3332, 0.0538], ["C", 0.1667, 0.5, 0.0679], ["C", 0.3333, 0.8333, 0.0679], ["C", 0.1667, 1.0, 0.0679], ["C", 0.3333, 0.3333, 0.0679], ["C", 0.5, 0.6667, 0.0679], ["C", 0.5, 0.1667, 0.0679], ["C", 0.6667, 0.5, 0.0679], ["C", 0.8333, 0.8333, 0.0679], ["C", 0.6667, 1.0, 0.0679], ["C", 0.8333, 0.3333, 0.0679], ["C", 0.0, 0.6667, 0.0679], ["C", 0.0, 0.1667, 0.0679], ["Si", 0.1667, 0.5, 0.1088], ["Si", 0.3333, 0.8333, 0.1088], ["Si", 0.1667, 1.0, 0.1088], ["Si", 0.3333, 0.3333, 0.1088], ["Si", 0.5, 0.6667, 0.1088], ["Si", 0.5, 0.1667, 0.1088], ["Si", 0.6667, 0.5, 0.1088], ["Si", 0.8333, 0.8333, 0.1088], ["Si", 0.6667, 1.0, 0.1088], ["Si", 0.8333, 0.3333, 0.1088], ["Si", 0.0, 0.6667, 0.1088], ["Si", 0.0, 0.1667, 0.1088], ["C", 0.1667, 0.6667, 0.1224], ["C", 0.3333, 0.0, 0.1224], ["C", 0.1667, 0.1667, 0.1224], ["C", 0.3333, 0.5, 0.1224], ["C", 0.5, 0.8333, 0.1224], ["C", 0.5, 0.3333, 0.1224], ["C", 0.6667, 0.6667, 0.1224], ["C", 0.8333, 0.0, 0.1224], ["C", 0.6667, 0.1667, 0.1224], ["C", 0.8333, 0.5, 0.1224], ["C", 0.0, 0.8333, 0.1224], ["C", 0.0, 0.3333, 0.1224], ["Si", 0.1667, 0.6667, 0.1632], ["Si", 0.3333, 0.0, 0.1632], ["Si", 0.1667, 0.1667, 0.1632], ["Si", 0.3333, 0.5, 0.1632], ["Si", 0.5, 0.8333, 0.1632], ["Si", 0.5, 0.3333, 0.1632], ["Si", 0.6667, 0.6667, 0.1632], ["Si", 0.8333, 0.0, 0.1632], ["Si", 0.6667, 0.1667, 0.1632], ["Si", 0.8333, 0.5, 0.1632], ["Si", 0.0, 0.8333, 0.1632], ["Si", 0.0, 0.3333, 0.1632], ["C", 1.0, 0.5, 0.1766], ["C", 0.1667, 0.8333, 0.1766], ["C", 0.0, 0.0, 0.1766], ["C", 0.1667, 0.3333, 0.1766], ["C", 0.3333, 0.6667, 0.1766], ["C", 0.3333, 0.1667, 0.1766], ["C", 0.5, 0.5, 0.1766], ["C", 0.6667, 0.8333, 0.1766], ["C", 0.5, 1.0, 0.1766], ["C", 0.6667, 0.3333, 0.1766], ["C", 0.8333, 0.6667, 0.1766], ["C", 0.8333, 0.1667, 0.1766], ["Si", 1.0, 0.5, 0.2175], ["Si", 0.1667, 0.8333, 0.2175], ["Si", 0.0, 0.0, 0.2175], ["Si", 0.1667, 0.3333, 0.2175], ["Si", 0.3333, 0.6667, 0.2175], ["Si", 0.3333, 0.1667, 0.2175], ["Si", 0.5, 0.5, 0.2175], ["Si", 0.6667, 0.8333, 0.2175], ["Si", 0.5, 1.0, 0.2175], ["Si", 0.6667, 0.3333, 0.2175], ["Si", 0.8333, 0.6667, 0.2175], ["Si", 0.8333, 0.1667, 0.2175], ["C", 0.1667, 0.6667, 0.2311], ["C", 0.3333, 0.0, 0.2311], ["C", 0.1667, 0.1667, 0.2311], ["C", 0.3333, 0.5, 0.2311], ["C", 0.5, 0.8333, 0.2311], ["C", 0.5, 0.3333, 0.2311], ["C", 0.6667, 0.6667, 0.2311], ["C", 0.8333, 0.0, 0.2311], ["C", 0.6667, 0.1667, 0.2311], ["C", 0.8333, 0.5, 0.2311], ["C", 0.0, 0.8333, 0.2311], ["C", 0.0, 0.3333, 0.2311], ["H", 0.1667, 0.6667, 0.2543], ["H", 0.3333, 0.0, 0.2543], ["H", 0.1667, 0.1667, 0.2543], ["H", 0.3333, 0.5, 0.2543], ["H", 0.5, 0.8333, 0.2543], ["H", 0.5, 0.3333, 0.2543], ["H", 0.6667, 0.6667, 0.2543], ["H", 0.8333, 0.0, 0.2543], ["H", 0.6667, 0.1667, 0.2543], ["H", 0.8333, 0.5, 0.2543], ["H", 0.0, 0.8333, 0.2543], ["H", 0.0, 0.3333, 0.2543], ["O", 0.9657, 0.9318, 0.8385], ["O", 0.6849, 0.7188, 0.7778], ["La", 0.3296, 0.8102, 0.8605], ["La", 0.4962, 0.3735, 0.6611], ["O", 0.1656, 0.7127, 0.6817], ["La", 0.4946, 0.5232, 0.8629], ["O", 0.1945, 0.3339, 0.9629], ["O", 0.0038, 0.1538, 0.8758], ["O", 0.375, 0.7111, 0.7148], ["O", 0.521, 0.7545, 0.8402], ["O", 0.8262, 0.4192, 0.7797], ["Ti", 0.2212, 0.7329, 0.7192], ["O", 0.4342, 0.522, 0.7992], ["O", 0.6573, 0.3287, 0.6272], ["La", 0.5543, 0.764, 0.6631], ["O", 0.6607, 0.4527, 0.8409], ["O", 0.8655, 0.161, 0.6269], ["O", 0.6855, 0.8213, 0.7134], ["O", 0.8756, 0.6948, 0.7254], ["O", 0.0425, 0.507, 0.9659], ["Ti", 0.2492, 0.3578, 0.8001], ["La", 0.9233, 0.6957, 0.8559], ["O", 0.8412, 0.1851, 0.9634], ["La", 0.1885, 0.1023, 0.8625], ["La", 0.2423, 0.8982, 0.9256], ["O", 0.3635, 0.0261, 0.8357], ["O", 0.8988, 0.6793, 0.8045], ["O", 0.4419, 0.5328, 0.6862], ["La", 0.0375, 0.3837, 0.8642], ["O", 0.1388, 0.8649, 0.8782], ["La", 0.8624, 0.4386, 0.9356], ["O", 0.7034, 0.2407, 0.9049], ["O", 0.9459, 0.8836, 0.6787], ["O", 0.3698, 0.5009, 0.9107], ["O", 0.8247, 0.6725, 0.6254], ["La", 0.7783, 0.951, 0.8619], ["La", 0.5639, 0.9626, 0.7328], ["O", 0.5547, 0.3971, 0.741], ["O", 0.0545, 0.3861, 0.9149], ["O", 0.177, 0.8896, 0.7838], ["La", 0.0267, 0.2745, 0.7327], ["O", 0.0801, 0.3614, 0.7953], ["La", 0.4802, 0.5732, 0.7365], ["La", 0.0685, 0.6082, 0.7909], ["O", 0.455, 0.9963, 0.9658], ["O", 0.2473, 0.1717, 0.7993], ["La", 0.9424, 0.9015, 0.7887], ["O", 0.995, 0.015, 0.7387], ["La", 0.6291, 0.033, 0.9329], ["Ti", 0.5711, 0.7722, 0.8002], ["Ti", 0.693, 0.3346, 0.8725], ["O", 0.249, 0.3565, 0.8415], ["La", 0.9304, 0.6464, 0.6621], ["La", 0.7361, 0.1866, 0.7965], ["La", 0.0161, 0.1515, 0.9295], ["O", 0.2608, 0.3476, 0.7528], ["La", 0.3406, 0.9609, 0.6628], ["O", 0.9446, 0.3792, 0.6931], ["La", 0.7174, 0.7342, 0.9341], ["O", 0.1098, 0.6142, 0.8401], ["O", 0.3188, 0.1486, 0.6867], ["O", 0.6531, 0.851, 0.9655], ["O", 0.7759, 0.2516, 0.8466], ["O", 0.9781, 0.978, 0.9642], ["O", 0.2261, 0.664, 0.9067], ["O", 0.779, 0.176, 0.7456], ["O", 0.5115, 0.0079, 0.6279], ["O", 0.4496, 0.9482, 0.8981], ["La", 0.4261, 0.3208, 0.9345], ["O", 0.1134, 0.2546, 0.6878], ["O", 0.7805, 0.9571, 0.9119], ["O", 0.4933, 0.1305, 0.7774], ["O", 0.528, 0.3486, 0.8894], ["O", 0.4605, 0.7954, 0.7751], ["O", 0.3328, 0.6588, 0.9632], ["O", 0.3182, 0.9301, 0.7242], ["O", 0.1733, 0.331, 0.6274], ["O", 0.1462, 0.8213, 0.9672], ["O", 0.8346, 0.6476, 0.9628], ["O", 0.642, 0.3196, 0.9632], ["La", 0.7499, 0.226, 0.6593], ["La", 0.3215, 0.1696, 0.7354], ["O", 0.7356, 0.9601, 0.8057], ["O", 0.339, 0.6749, 0.6301], ["O", 0.6938, 0.8513, 0.6258], ["La", 0.1681, 0.4809, 0.6637], ["La", 0.8059, 0.4396, 0.7272], ["La", 0.0952, 0.1064, 0.6538], ["O", 0.0854, 0.5774, 0.7405], ["O", 0.994, 0.4944, 0.6295], ["O", 0.148, 0.8429, 0.6285], ["O", 0.5738, 0.0089, 0.6845], ["La", 0.6586, 0.4912, 0.7925], ["O", 0.8634, 0.4905, 0.8845], ["O", 0.2241, 0.1224, 0.9144], ["O", 0.5065, 0.5272, 0.6266], ["Ti", 0.2369, 0.538, 0.9309], ["Ti", 0.3269, 0.0487, 0.7992], ["Ti", 0.8748, 0.8567, 0.7151], ["O", 0.5203, 0.5199, 0.9643], ["O", 0.7245, 0.7123, 0.88], ["O", 0.7171, 0.4289, 0.6816], ["O", 0.324, 0.1607, 0.6282]]}, "definitions": "The barrier for holes is the channel's valence edge less the insulator's, and that for electrons is the insulator's conduction edge less the channel's. By our own rule, the glass's valence edge passes over one filled level for every 20 anions, which in oxides usually puts it 0.2 to 0.7 eV under the highest, and with nitrogen can put it further. Its conduction edge passes over up to as many empty levels that are spread over fewer than ten atoms.", "run_times": ["r²SCAN and HSE06 on the channel's crystal (8 atoms): 8 s on 16 vCPUs (Intel Xeon).", "melt, quench and vibrations of the glass with PET-MAD, 6 runs (91 atoms): 893 to 1,368 s each on 4 vCPUs (AMD EPYC, Intel Xeon).", "r²SCAN relaxation of the glass in the DFT code, 6 runs (91 atoms): 183 to 804 s each on 16 vCPUs (AMD EPYC, Intel Xeon).", "levels of the glass in the DFT code, once with HSE06 and twice with dielectric-dependent PBE0, 6 runs (91 atoms): 216 to 385 s each on 16 vCPUs (AMD EPYC).", "melt and quench of the insulator on the channel with PET-MAD, 10 runs (271 atoms): 1,094 to 1,405 s each on 16 vCPUs (AMD EPYC).", "r²SCAN relaxation of the stack in the DFT code, 10 runs (367 atoms): 263 to 639 s each on 16 vCPUs (AMD EPYC, Intel Xeon)."]}